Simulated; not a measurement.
{"material": "amorphous Co₅₆P₂₁Zr₁₂B₁₁", "nominal_atomic_percent": {"B": 11.0, "Co": 56.0, "P": 21.0, "Zr": 12.0}, "how_its_cells_were_made": "The learned potential PET-OMat-S 1.0 cooled 4 melts of about 100 atoms (starting temperature 3000 to 3600 K) at 82 to 98 K/ps, with its pressure corrected to DFT's, to 45% of their starting temperature, and then to 300 K in a few ps. VASP, in r²SCAN at one k-point, with collinear spin from a ferromagnetic start, then relaxed each glass's atoms and volume at 0 K. So fast a quench leaves more disorder than a real glass has, and the composition may really crystallise or unmix.", "cell": "Number 1 of 4. One cell's values scatter about the glass's.", "atoms_in_the_cell": {"B": 11, "Co": 56, "P": 21, "Zr": 12}, "structure": {"method": "A learned potential's quench, relaxed in r²SCAN by VASP.", "cubic_cell_side_angstrom": 10.524, "positions_angstrom": {"B": [[4.93, 7.47, 7.1], [8.69, 5.61, 3.44], [1.82, 1.71, 9.67], [0.51, 0.56, 1.37], [2.34, 3.57, 2.59], [1.75, 9.35, 3.96], [8.29, 8.9, 4.26], [6.65, 7.62, 1.89], [3.56, 7.49, 2.13], [2.3, 6.86, 7.31], [0.84, 3.34, 1.71]], "Co": [[5.76, 10.36, 10.24], [8.28, 7.0, 4.99], [1.14, 0.08, 5.63], [7.57, 0.67, 8.57], [8.57, 7.64, 2.69], [5.35, 0.61, 4.09], [10.29, 8.75, 4.29], [2.13, 2.28, 6.16], [3.56, 1.05, 10.2], [2.43, 9.75, 2.0], [6.76, 6.11, 3.39], [8.63, 4.35, 5.06], [9.56, 3.98, 2.7], [10.41, 9.25, 6.99], [4.47, 6.74, 3.83], [5.36, 2.06, 8.86], [6.29, 8.42, 3.84], [3.84, 8.96, 3.69], [9.13, 0.23, 5.02], [2.92, 1.22, 4.03], [2.18, 1.67, 1.71], [9.38, 1.48, 2.14], [9.41, 7.95, 10.42], [5.66, 4.35, 4.73], [1.75, 7.58, 2.93], [9.6, 0.07, 10.46], [1.26, 3.27, 8.39], [5.98, 6.77, 5.63], [5.78, 3.89, 0.55], [4.33, 1.08, 6.57], [6.77, 7.8, 10.38], [5.12, 6.39, 1.25], [5.23, 9.23, 6.07], [0.05, 9.2, 1.82], [1.53, 10.32, 10.37], [7.43, 1.64, 0.25], [4.97, 8.74, 1.52], [5.13, 8.58, 8.7], [0.49, 7.13, 8.17], [3.06, 3.96, 4.58], [1.61, 7.85, 5.62], [6.35, 6.33, 8.07], [4.46, 0.4, 2.01], [10.24, 2.23, 6.22], [3.88, 6.4, 8.44], [10.48, 6.24, 4.08], [0.96, 2.76, 3.85], [0.6, 0.44, 3.41], [8.78, 5.8, 7.25], [0.31, 2.21, 0.2], [1.0, 5.26, 1.97], [3.58, 6.23, 5.93], [4.27, 2.87, 2.63], [0.86, 0.8, 8.09], [9.39, 2.18, 8.84], [3.24, 5.39, 2.34]], "P": [[0.27, 9.1, 9.14], [4.68, 2.48, 4.93], [9.59, 3.83, 7.53], [2.2, 5.94, 4.22], [7.02, 10.19, 4.95], [3.13, 1.9, 8.2], [8.86, 3.13, 0.71], [3.24, 10.02, 5.46], [9.28, 0.5, 7.26], [5.36, 4.74, 2.56], [1.97, 5.4, 8.68], [10.36, 6.99, 1.67], [8.27, 6.53, 9.21], [5.68, 0.01, 7.87], [7.8, 9.58, 9.94], [5.35, 5.61, 9.81], [3.71, 9.42, 10.35], [6.92, 4.88, 6.42], [10.02, 7.29, 6.18], [9.29, 2.36, 4.25], [5.29, 1.86, 0.66]], "Zr": [[7.82, 5.57, 1.11], [7.1, 2.05, 6.22], [4.4, 4.06, 7.21], [7.54, 10.01, 2.01], [10.33, 4.93, 10.0], [0.95, 4.91, 6.2], [7.65, 8.6, 7.25], [7.02, 2.69, 2.93], [2.1, 7.33, 0.14], [2.72, 9.25, 7.85], [3.0, 3.82, 0.13], [7.32, 3.86, 8.94]]}}, "density": {"method": "The volume that VASP's r²SCAN gave after the learned potential's quench.", "known_error": "Against 31 measured amorphous metals it was 3% high on average, and its root-mean-square error in a change was 9%.", "g_per_cm3": 7.36}}